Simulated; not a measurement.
{"formula": "Sr2TeSe", "space_group": "R3m", "property": "effective masses", "method": {"name": "r²SCAN+rVV10 without spin–orbit coupling or phonons, as the bare bands' conductivity masses, averaged over each edge's carriers at 300 K", "program": "The DFT code and BoltzTraP2 26.3.1", "known_error": "In our tests against HSE06 with spin–orbit coupling, r²SCAN's mean masses were 8% off for the electrons of 12 semiconductors and 13% off for the holes of nine, which were mostly too light."}, "notes": ["A carrier's mass is the harmonic mean over directions.", "The distance to the next band is the least at one k-point, among the states within 0.1 eV of the edge.", "Spin–orbit coupling on its heavy atoms can change the masses markedly.", "Spin–orbit coupling splits a degenerate valence top, and can make the holes' density-of-states mass lighter.", "Coordinates of k are in the reciprocal axes of the conventional cell.", "The remaining notes are on the crystal's structure and ground state.", "The gap in r²SCAN+rVV10 is typically 20 to 30% too narrow, by our tests.", "With spin–orbit coupling a gap in r²SCAN+rVV10 is usually too narrow, so it needn't be nearer the real one than the gap without."], "caution": "The crystal's structure or ground state is in some doubt; see the notes after the results.", "values": {"electron_mass_mₑ": 0.55, "electron_masses_by_direction_mₑ": {"in the ab plane": 0.46, "along c": 0.9}, "electron_density_of_states_mass_mₑ": 1.3, "effective_density_of_conduction_states_at_300_K_per_cm3": 3.7e+19, "conduction_bottom_at": "zone-boundary point k = (0, 0.5, 1)", "distance_to_the_next_conduction_band_eV": 1.56, "hole_mass_mₑ": 1.1, "hole_masses_by_direction_mₑ": {"in the ab plane": 0.79, "along c": 3.2}, "hole_density_of_states_mass_mₑ": 1.8, "effective_density_of_valence_states_at_300_K_per_cm3": 6.1e+19, "valence_top_at": "zone-boundary point k = (0, 0, 1.5)", "distance_to_the_next_valence_band_eV": 0.0}, "structure": {"cell": {"a": 4.475, "c": 23.44}, "sites": [["Sr", "3a", 0, 0, 0], ["Sr", "3a", 0, 0, 0.1783], ["Te", "3a", 0, 0, 0.4212], ["Se", "3a", 0, 0, 0.5907]], "relaxed_in": "r²SCAN+rVV10", "starting_structure": "a calculated one from the Alexandria database"}, "ground_state": {"method": "r²SCAN+rVV10", "program": "dft", "energy_above_hull_meV_per_atom": 97, "magnetic_order": "none"}, "notes_on_the_results": {"notes": ["Two bands meet at the valence top, to within 5 meV.", "The remaining notes are on the crystal's structure and ground state.", "Another structure of this formula, one from Alexandria in space group R-3m, lies 80 meV per atom below the crystal."]}, "run_times": {"this_property": ["r²SCAN+rVV10 single point with band energies, 4 runs (4 atoms, 64 k-points): from 9 s (bands at 50 k-points) to 21 s (bands at 255 k-points) on 4 vCPUs, summing to 62 s.", "r²SCAN+rVV10 single point with band energies, 2 runs (4 atoms, 64 k-points, bands at 320 k-points): 19 to 30 s each on 16 vCPUs (Intel Xeon).", "BoltzTraP2, band interpolation and Boltzmann transport (4 atoms, 4 bands, 608 irreducible k-points): 30 s on 4 vCPUs (AMD EPYC).", "Together these used 19 vCPU-minutes."]}}